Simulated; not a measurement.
{"formula": "InGa2Sb3", "space_group": "Cc", "property": "lattice thermal conductivity", "of": {"temperature_K": 600}, "method": {"name": "the phonons' Boltzmann equation with three-phonon, four-phonon and isotope scattering, and wave-like tunnelling between branches, on forces from r²SCAN+rVV10", "program": "The DFT code, phono3py 4.13 and FourPhonon 1.3, with our own scripts for the force constants", "known_error": "In our test of r²SCAN near 300 K on 44 crystals that are bonded in three dimensions, it lay typically 13% above single crystals' measured values and 50% above polycrystals', and one in ten was off by a factor of 2."}, "notes": ["In and Ga are ordered here on sites with like surroundings, over which a real sample may mix them at random. The conductivity is the ordered model's. Scattering by disorder is left out, so the disordered alloy's may be several times lower, above all where it mixes unlike masses.", "The conductivity is a mean over directions, for the perfect lattice as it is at 0 K, whether or not that survives to this temperature.", "The force constants were fitted to the forces in 142 randomly displaced supercells, with Born charges found by perturbation theory with r²SCAN.", "The strongest bonds set the cubic forces' share, which says little of a loosely held atom.", "The carriers' medians are weighted by the heat that each mode carries, and that of the free path needn't be the product of the other two. These medians follow whichever modes still carry the heat, so more scattering can raise them.", "Branches are counted from the lowest at each wavevector.", "The phonons' mesh has 810 wavevectors, and a listed mode's share of the heat is that of all its equivalent wavevectors together. The modes nearest Γ also stand for the longer waves that the mesh misses, so their shares, and those of the lowest frequencies, depend on the mesh. The four-phonon rates are sampled at random, so the lifetime and share of a mode that is scattered mostly that way can be far off.", "Tunnelling between branches is in the conductivity, and is left out of the shares of the heat and of the medians.", "An element's sites are numbered in the order in which the structure lists them.", "Wavevectors q are in the reciprocal axes of the conventional cell.", "The values leave out spin–orbit coupling.", "The remaining notes are on the crystal's structure and ground state.", "The ground state's two gaps alone don't show whether spin–orbit coupling has inverted the bands.", "With spin–orbit coupling a gap in r²SCAN+rVV10 is usually too narrow, unless the bands are inverted, so it needn't be nearer the real one than the gap without."], "caution": "The crystal's structure or ground state is in some doubt; see the notes after the results.", "values": {"conductivity_W_per_m_K": 5.8, "conductivity_by_axis_W_per_m_K": {"a": 6.2, "b": 5.6, "c": 5.9}, "isotopically_pure_conductivity_W_per_m_K": 5.9, "conductivity_in_100_nm_grains_W_per_m_K": 2.8, "conductivity_by_axis_within_one_100_nm_grain_W_per_m_K": {"a": 2.9, "b": 2.6, "c": 2.8}, "frequency_below_which_heat_is_carried_in_100_nm_grains_cm-1": {"50%": 45, "90%": 106}, "percent_of_heat_by_the_lowest_three_branches_in_100_nm_grains": 48, "lattice_thermal_diffusivity_mm2_per_s": 4.3, "isochoric_heat_capacity_MJ_per_m3_K": 1.35, "heat_carriers": {"median_free_path_nm": 150, "median_speed_km_per_s": 2.2, "median_lifetime_ps": 70, "percent_of_heat_capacity_that_carries_half_the_heat": 0.62}, "frequency_below_which_heat_is_carried_cm-1": {"50%": 28, "90%": 81}, "percent_of_heat_by_frequency_cm-1": {"0 to 20": 19, "20 to 40": 49, "40 to 60": 14, "60 to 80": 8, "80 to 100": 4, "100 to 120": 3, "over 120": 3}, "percent_of_heat_by_branch": {"1": 27, "2": 25, "3": 21, "4": 3, "5": 2, "6": 1, "7 to 36": 22}, "modes_that_carry_the_most_heat": [{"branch": 3, "at": "q = (0, 1/5, 0)", "equivalent_wavevectors": 2, "frequency_cm-1": 21, "speed_km_per_s": 4.0, "lifetime_ps": 260, "percent_of_heat": 3.8}, {"branch": 3, "at": "q = (0, 0, 1/9)", "equivalent_wavevectors": 2, "frequency_cm-1": 22, "speed_km_per_s": 4.2, "lifetime_ps": 180, "percent_of_heat": 2.9}, {"branch": 3, "at": "q = (1/9, 0, 0)", "equivalent_wavevectors": 2, "frequency_cm-1": 22, "speed_km_per_s": 4.2, "lifetime_ps": 170, "percent_of_heat": 2.7}, {"branch": 3, "at": "q = (0, 1/5, 1/9)", "equivalent_wavevectors": 4, "frequency_cm-1": 29, "speed_km_per_s": 3.9, "lifetime_ps": 100, "percent_of_heat": 2.3}, {"branch": 3, "at": "q = (1/9, 0, −1/9)", "equivalent_wavevectors": 2, "frequency_cm-1": 22, "speed_km_per_s": 3.7, "lifetime_ps": 190, "percent_of_heat": 2.3}, {"branch": 3, "at": "q = (1/9, 1/5, 0)", "equivalent_wavevectors": 4, "frequency_cm-1": 28, "speed_km_per_s": 3.9, "lifetime_ps": 91, "percent_of_heat": 2.1}, {"branch": 2, "at": "q = (1/9, 1/5, 0)", "equivalent_wavevectors": 4, "frequency_cm-1": 18, "speed_km_per_s": 2.4, "lifetime_ps": 180, "percent_of_heat": 1.6}, {"branch": 2, "at": "q = (0, 1/5, 1/9)", "equivalent_wavevectors": 4, "frequency_cm-1": 18, "speed_km_per_s": 2.4, "lifetime_ps": 170, "percent_of_heat": 1.5}], "heat_capacity_weighted_anharmonic_linewidth_percent_of_frequency": 1.6, "cubic_forces_at_classical_thermal_displacements_percent_of_harmonic": 25, "four_phonon_percent_of_heat_carrying_phonons_scattering": 23, "tunnelling_percent_of_conductivity": 3}, "structure": {"cell": {"a": 7.64, "b": 13.249, "c": 7.629, "beta": 109.3}, "sites": [["In", "4a", 0, 0.0855, 0], ["Ga", "4a", 0.0002, 0.4168, -0.0002], ["Ga", "4a", 0.4995, 0.246, 0.9993], ["Sb", "4a", 0.3652, 0.4079, 0.1119], ["Sb", "4a", 0.3684, 0.2412, 0.6294], ["Sb", "4a", 0.3898, 0.0817, 0.1312]], "relaxed_in": "r²SCAN+rVV10", "starting_structure": "a calculated one from the Alexandria database"}, "ground_state": {"method": "r²SCAN+rVV10", "program": "dft", "energy_above_hull_meV_per_atom": 7, "magnetic_order": "none"}, "notes_on_the_results": {"notes": ["The conductivity would be 34% higher without four-phonon scattering, and unchanged in the relaxation-time approximation.", "Our own correction for the longest sound waves, which phono3py's mesh samples poorly, gives 14% of the conductivity.", "The grains' walls are taken to scatter every phonon. The conductivity in grains includes 0.16 W/(m K) of tunnelling, which was calculated again with the walls' scattering added to the modes' widths. The values by axis within one grain include tunnelling.", "By the fitted force constants, the lowest optical mode at Γ is 39 cm⁻¹, moving the atoms mostly along b, with 55% of its kinetic energy on Sb (22% on Sb1 and 18% on Sb2), 26% on In and 19% on Ga; and the lowest mode of the waves that double the cell, at q = (0, 0, 1/2), is 34 cm⁻¹, moving the atoms mostly along a, with 56% of its kinetic energy on Sb (21% on Sb1 and 19% on Sb3), 23% on In and 21% on Ga (10% on Ga1 and 10% on Ga2). Under 40 cm⁻¹ the fit can be off by tens of cm⁻¹, and can hide a weak instability. A mode can be low because its atoms are heavy, so these shares needn't show which atom is held most loosely.", "A separate calculation of its harmonic spectrum, by frozen waves, found no imaginary mode at its own wavevectors.", "The remaining notes are on the crystal's structure and ground state.", "In r²SCAN+rVV10, a gap as narrow as this crystal's is often half the real one, or less."]}, "run_times": {"this_property": ["Drawing of randomly displaced supercells: 1 s on 4 vCPUs (AMD EPYC).", "r²SCAN+rVV10 single point, 146 runs: from 16 s (36 atoms, 32 k-points) to 98 s (60 atoms, 36 k-points) on 16 vCPUs, summing to 87 min.", "r²SCAN DFPT permittivity and Born charges with their ground state (12 atoms, 5×5×5 k-mesh, further k-points of its own for the field's response): 4.3 min on 16 vCPUs (AMD EPYC).", "phono3py and FourPhonon, phonon Boltzmann transport with three-phonon scattering and randomly sampled four-phonon processes, after a fit of force constants to given forces (12 atoms, 810 three-phonon q-points): 8.5 min on 16 vCPUs (AMD EPYC).", "Together these used 27 vCPU-hours."]}}